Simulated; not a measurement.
{"formula": "ZnSe", "space_group": "F-43m", "property": "phonon spectrum", "method": {"name": "harmonic phonons by finite displacements in r²SCAN", "program": "The DFT code for the forces and phonopy 4.13 for the interpolation, with our own scripts for the force constants and sums", "known_error": "In our tests of r²SCAN on insulators without moments, the highest optical frequency at Γ, without any longitudinal shift, was typically 1.3% from the measured one (91 crystals) and the entropy at 298 K 1.2% (62), with nine in ten within about 6 and 4%, but one soft polar mode was 30% too low."}, "notes": ["The force constants are from frozen waves at 19 distinct wavevectors, on a superlattice that is at least 22 Å across.", "The LO–TO splitting is from Born charges and ε∞ found by perturbation theory with r²SCAN.", "The optical frequencies at Γ are without the shift of the longitudinal modes.", "The sums over the modes are given whether or not the crystal survives to each temperature, and leave out anharmonicity and thermal expansion.", "An instability between the calculated wavevectors could be missed, as could a weak one to a uniform strain.", "The Debye temperature is that of a Debye spectrum with the same mean frequency, and can lie far from the usual one, which rests on the sound waves.", "The dispersion's lines are in the reciprocal axes of the conventional cell, and run from Γ up to the wave that doubles the primitive cell. A point with * is interpolated, which is least sure for the lowest branches, and can make a real mode imaginary. At ζ = 0 the longitudinal modes have their shift for that direction.", "The remaining notes are on the crystal's structure and ground state.", "The gap in r²SCAN is typically 20 to 30% too narrow, by our tests."], "values": {"has_imaginary_modes": false, "highest_frequency_cm-1": 248, "optical_frequencies_at_gamma_cm-1": [204, 204, 204], "highest_longitudinal_frequency_at_gamma_cm-1": 248, "frequencies_at_zone_boundary_cm-1": {"L": [55, 55, 173, 206, 206, 213], "X": [72, 72, 195, 200, 210, 210]}, "dispersion_cm-1": {"(ζ, 0, 0)": {"ζ = 0": [0, 0, 0, 204, 204, 248], "ζ = 1/4": [38, 38, 60, 204, 204, 246], "ζ = 1/2": [62, 62, 115, 205, 205, 238], "ζ = 3/4": [70, 70, 162, 208, 208, 222], "ζ = 1": [72, 72, 195, 200, 210, 210]}, "(ζ, ζ, 0)": {"ζ = 0": [0, 0, 0, 204, 204, 248], "ζ = 1/4": [37, 54, 87, 204, 205, 241], "ζ = 1/2": [62, 89, 143, 205, 206, 226], "ζ = 3/4": [71, 94, 178, 191, 208, 222], "ζ = 1": [72, 72, 195, 200, 210, 210]}, "(ζ, ζ, ζ)": {"ζ = 0": [0, 0, 0, 204, 204, 248], "ζ = 1/8*": [27, 27, 61, 204, 204, 245], "ζ = 1/4": [45, 45, 113, 204, 204, 237], "ζ = 3/8*": [54, 54, 153, 206, 206, 222], "ζ = 1/2": [55, 55, 173, 206, 206, 213]}}, "density_of_states": {"bin_width_cm-1": 20, "percent_of_modes": [0, 1, 6, 17, 10, 1, 2, 5, 6, 5, 32, 13, 1]}, "mean_frequency_cm-1": 154, "mean_frequency_by_element_cm-1": {"Zn": 146, "Se": 162}, "debye_temperature_of_the_mean_frequency_K": 296, "widest_gap_cm-1": 0, "zero_point_energy_meV_per_atom": 28.7, "vibrational_free_energy_meV_per_atom": {"50 K": 28, "100 K": 23, "200 K": 2, "298 K": -30, "600 K": -172, "1000 K": -420}, "vibrational_entropy_J_per_K_mol_atoms": {"50 K": 4.6, "100 K": 13.1, "200 K": 26.8, "298 K": 36.0, "600 K": 52.9, "1000 K": 65.6}, "isochoric_heat_capacity_J_per_K_mol_atoms": {"50 K": 8.2, "100 K": 16.6, "200 K": 22.2, "298 K": 23.7, "600 K": 24.6, "1000 K": 24.8}, "isochoric_specific_heat_at_298_K_J_per_g_K": 0.328, "mean_on_site_force_constant_N_per_m": {"Zn": 99, "Se": 141}, "rms_displacement_along_one_axis_at_298_K_Å": {"Zn": 0.111, "Se": 0.095}, "rms_displacement_along_one_axis_at_0_K_Å": {"Zn": 0.048, "Se": 0.042}}, "measured": ["The measured heat capacity is 25 J/(K·mol of atoms), at 298 K (quoted by Naydenov and Pritula, arXiv:2312.01095, 2023).", "The measured highest Raman-active phonon that isn't an LO mode is 205 cm⁻¹, at room temperature, by Raman scattering, on a film (Lin et al., Journal of Applied Physics, 2007).", "A measured heat capacity is at constant pressure, and so tends to lie above one at constant volume. It also includes any share of the spins and of the conduction electrons.", "A measured frequency includes anharmonicity, which a harmonic one leaves out, and a mode that the measurement doesn't see can lie higher.", "Measured: Debye temperature 271 K.", "Measured: Debye temperature 276 K.", "Measured: Debye temperature 273 K.", "Measured: heat capacity 49 J/(mol K) (300 K).", "Measured: heat capacity 49 J/(mol K) (polycrystal, CVD).", "Measured: highest zone-centre phonon 205 cm⁻¹ (zinc blende, powder, 300 K, Raman scattering).", "Measured: standard entropy 68.1 J/(mol K) (α, 298.15 K, Knudsen effusion).", "Measured: standard entropy 16.8 cal/(mol K), or 35.1 J/(K·mol of atoms) (298 K).", "Measured: standard entropy 71.1 J/(mol K), or 35.5 J/(K·mol of atoms) (cubic, 298 K).", "Measured: zone-centre LO phonon 250 cm⁻¹ (zincblende, 298 K).", "Measured: zone-centre LO phonon 250 cm⁻¹ (300 K, Raman)."], "structure": {"cell": {"a": 5.666}, "sites": [["Zn", "4a", 0, 0, 0], ["Se", "4c", 0.25, 0.25, 0.25]], "relaxed_in": "r²SCAN", "starting_structure": "a measured one from the Crystallography Open Database"}, "ground_state": {"method": "r²SCAN", "program": "dft", "energy_above_hull_meV_per_atom": 0, "magnetic_order": "none"}, "notes_on_the_results": {"notes": ["The zone's boundary is listed only where a wave doubles the cell. The softest mode there has 52% of its kinetic energy on Zn and 48% on Se, and moves the atoms mostly across the wavevector. Zn moves furthest.", "The spectrum has no gap wider than 6 cm⁻¹."]}, "run_times": {"this_property": ["r²SCAN single point, 16 runs: from 2 s (2 atoms, 8×8×8 k-mesh) to 27 s (8 atoms, 128 k-points) on 4 vCPUs, summing to 4.7 min.", "r²SCAN single point, 28 runs (16 atoms, 64 k-points): 14 to 41 s each on 16 vCPUs, summing to 9.6 min.", "r²SCAN DFPT permittivity and Born charges with their ground state (2 atoms, 7×7×7 k-mesh, 8×8×8 k-mesh for the field's response in a reduced basis): 30 s on 4 vCPUs (Intel Xeon 6975P-C).", "phonopy, phonon spectrum and thermal properties from given force constants (2 atoms): 4 s on 4 vCPUs (AMD EPYC).", "phonopy, phonon density of states from given force constants (2 atoms): 5 s on 4 vCPUs (AMD EPYC).", "phonopy, phonon dispersion from given force constants (2 atoms): 4 s on 4 vCPUs (AMD EPYC).", "Together these used 2.9 vCPU-hours."]}}